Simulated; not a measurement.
{"formula": "Pd2PtB", "space_group": "Pmmn", "property": "optical response and colour of a metal", "method": {"name": "r²SCAN", "program": "dft", "known_error": "In our tests on 21 metals, its reflectance near 633 nm missed the measured one by 4 percentage points in the median, but by 19 to 28 in copper, TiN and AuAl₂, and in an earlier test by 38 in VN."}, "notes": ["The spectrum is that of independent particles, without local fields or spin–orbit coupling. The free electrons' damping isn't calculated, but taken as 0.1 eV. The transitions between bands are smeared by 0.1 eV, and their lifetimes, which would smooth peaks and dips, are left out.", "A reflectance is a flat surface's at normal incidence, and the colour is that of its mirror reflection in daylight. They and ε are means over polarisations. The film is free-standing and has that mean ε, and the sunlight is AM1.5G. The sphere is far smaller than the wavelength, and a value for a range is a mean over photon energy.", "The lowest plasmon is taken as the first energy at which ε₁ rises through zero with an ε₂ under 2, or under 5 if that zero is sharp. The strongest peak of energy loss can lie far higher. Over 8 eV ε₁ often grazes zero, so the plasmon can be many eV wide, and another zero could have counted. Its energy hasn't been tested against measurement."], "values": {"unscreened_plasma_energy_of_free_electrons_eV": 5.73, "least_unscreened_plasma_energy_over_polarisations_eV": 4.92, "polarisation_of_plasmon_and_onset": "along c", "lowest_plasmon_eV": 22.24, "interband_onset_eV": null, "reflectance_percent": {"450 nm": 52, "550 nm": 59, "633 nm": 63, "650 nm": 64}, "permittivity_at_633_nm": {"ε1": -8.2, "ε2": 19}, "interband_ε2": {"0.5 eV": 26, "0.75 eV": 29, "1 eV": 37, "1.25 eV": 38, "1.5 eV": 29, "2 eV": 18, "3 eV": 11, "5 eV": 6.6}, "plasmonic_quality_−ε1/ε2_at_633_nm": 0.43, "colour_CIELAB": {"L*": 81, "a*": 0, "b*": 7, "C*": 7}, "sunlight_absorbed_by_an_opaque_piece_percent": 36, "daylight_through_a_10_nm_film_percent": 26, "width_of_hyperbolic_range_eV": 0.0, "absorption_of_a_small_sphere_in_water_um2_per_um3": {"400 to 700 nm": 19, "700 to 1350 nm": 4.3}, "mean_interband_ε2_from_800_to_2500_nm": 33}, "structure": {"origin_choice": 2, "cell": {"a": 2.822, "b": 7.751, "c": 4.853}, "sites": [["Pd", "4e", 0.25, 0.0714, 0.2418], ["Pt", "2a", 0.25, 0.25, 0.7498], ["B", "2b", 0.25, 0.75, 0.5729]], "relaxed_in": "r²SCAN", "starting_structure": "a calculated one from the Alexandria database"}, "ground_state": {"method": "r²SCAN", "program": "dft", "energy_above_hull_meV_per_atom": 22, "magnetic_order": "none"}, "notes_on_the_results": {"notes": ["The free electrons' plasma energy is 5.73 eV (5.8 along a, 4.9 along b and 6.4 along c). The plasmon is given for light polarised along c, where the crystal conducts best. That polarisation's ε₁ first rises through zero at 4.17 eV, but with an ε₂ of 6.7 that is too damped to count as a plasmon. The lowest zero that is sharp, or has little loss, is the plasmon at 22.24 eV.", "Up to 8 eV, the mean ε₂ of the transitions between bands has a local peak of 41 at 1.2 eV. For light polarised along c, the ε₂ of the transitions between bands is already over 1 at 0.3 eV, the lowest energy that is looked at, so no onset is given. A clear window, in which it stays under 1 just above the plasmon, is looked for only where the plasmon lies under 5 eV.", "At 633 nm, depending on the polarisation, it reflects 61% along a, 65% along b and 63% along c, a contrast of 4 points.", "The absorption of a small sphere of it in water has no strong, clear peak between 0.5 and 5 eV, but rises to 63 μm² per μm³ by 5 eV. The sphere's plasmon needs ε₁ near −3.5 and a small ε₂.", "From 4.18 eV to 6.37 eV, ε₁ is negative for one polarisation and positive for another, and that is the widest of several such stretches. But to count as hyperbolic it has to be larger in size than ε₂ in both, and no such range is 0.05 eV wide. Within that stretch it comes nearest at 5.24 eV, where ε is −1.3 + 6.4i along a, 0.21 + 6.4i along b and 1.2 + 5.9i along c."]}, "run_times": {"this_property": ["r²SCAN single point with independent-particle optics (8 atoms, 528 k-points, 264-point k-mesh for the optics, 124 bands, k·p interpolation between the k-points): 78 s on 4 vCPUs (Intel Xeon)."]}}